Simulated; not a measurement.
{"formula": "Na2Sr3ThS6", "space_group": "C2/m", "property": "orbital make-up of the electronic states", "method": {"name": "r²SCAN+rVV10, with Löwdin's projections of the states", "program": "our DFT code", "known_error": "In our tests on 61 crystals, our DFT code and VASP agreed within 0.05 eV on a centre and 1 point on a share nine times in ten, but another choice of orbitals often changes a share by 10 to 60% of itself, and typically moves a centre by 0.1 eV, or by 0.3 for an early metal's d and 0.7 for a metal's p."}, "notes": ["Our DFT code projects the states on free atoms' orbitals, made orthogonal by Löwdin's method, and our own script averages over energy, so counts and shares are approximate.", "A shell's centre is the mean energy of the middle 80% of its filled states, over all its element's atoms, and its marks are the means around their 10% and 90% points. Its count includes its share of the bonds, so a formally empty shell has one too.", "Energies are from the valence-band top, and states are counted down to −12 eV, or −17 for Th 6d and S 3p. A shell may have gaps between its marks, so its centre is a mean and needn't be a level. Weight in a distant band can pull a mark far out, and the centre too.", "The shares of the highest filled and the lowest empty state are means over any states that are degenerate with them. Those within 0.3 eV can differ, since a flatter band nearby can outweigh that state.", "In reality the 5f states of Th are much changed by spin–orbit coupling and by correlation, which are left out, so their figures are only a rough guide.", "The rest of the states lies in shells that aren't named, such as most elements' outer s, or in no orbital, as between the atoms. Most metals' empty p shells aren't projected on, so their neighbours' counts and shares take in part of that weight.", "The empty d shell of Sr is projected on for the shares, and not for the counts.", "The d shells of Sr and Th are wide enough to take in part of the neighbours' states, so their weight in the filled states can be too high.", "The f shell of Th is empty in the free atom, so its count is mixed in from other states, and its weight in the filled states depends much on the projection.", "r²SCAN puts the empty f levels of Th too low, so their share of the lowest empty states can be too high.", "These states are calculated without spin–orbit coupling, which would split Th 5f and Th 6d.", "The remaining notes are on the crystal's structure and ground state.", "The gap in r²SCAN+rVV10 is typically 20 to 30% too narrow, by our tests."], "structure": {"cell": {"a": 7.225, "b": 12.5, "c": 7.179, "beta": 109.43}, "sites": [["Na", "4g", 0, 0.1652, 0], ["Sr", "2c", 0, 0, 0.5], ["Sr", "4h", 0, 0.3281, 0.5], ["Th", "2b", 0, 0.5, 0], ["S", "4i", 0.2642, 0, 0.241], ["S", "8j", 0.2392, 0.3409, 0.2399]], "relaxed_in": "r²SCAN+rVV10", "starting_structure": "a calculated one from the Alexandria database"}, "values": {"filled_shells": {"Th 6d": {"electrons_per_atom": 2.3, "centre_eV": null, "lower_mark_eV": null, "upper_mark_eV": -1.0}, "Th 5f": {"electrons_per_atom": 0.6, "centre_eV": -0.67, "lower_mark_eV": -3.7, "upper_mark_eV": -0.2}, "S 3p": {"electrons_per_atom": 5.2, "centre_eV": -1.02, "lower_mark_eV": -2.1, "upper_mark_eV": -0.3}}, "shares_within_0.3_eV_of_the_valence_band_top_percent": {"S 3p": 90, "Sr 4d": 4, "Th 5f": 3, "Th 6d": 1, "the rest": 2}, "shares_within_0.3_eV_of_the_conduction_band_bottom_percent": {"Sr 4d": 51, "Th 6d": 35, "S 3p": 5, "Th 5f": 3, "the rest": 6}, "shares_of_the_highest_filled_state_percent": {"S 3p": 90, "Th 5f": 8, "the rest": 1}, "shares_of_the_lowest_empty_state_percent": {"Sr 4d": 52, "Th 6d": 37, "S 3p": 4, "the rest": 8}}, "ground_state": {"method": "r²SCAN+rVV10", "program": "our DFT code", "energy_above_hull_meV_per_atom": 14, "magnetic_order": "none"}, "notes_on_the_results": {"notes": ["Part of Th 6d lies far down, among the s bands, which pull its lower mark down to −10.8 eV, and can pull its centre too, which comes out at −2.95 eV, so neither is given as a value."]}, "run_times": {"this_property": ["Our DFT code, r²SCAN+rVV10 single point with density of states, 2 runs (12 atoms, 100 k-points, 800-point k-mesh for the density of states): 18 to 20 s each on 16 vCPUs (AMD EPYC).", "Of these, the runs added for the analysis of the shells (methods run: r²SCAN+rVV10) used 4.8 vCPU-minutes.", "Of these, the runs added for the analysis of the band edges (methods run: r²SCAN+rVV10) used 5.3 vCPU-minutes.", "A calculation may also rest on runs that weren't added for it."]}}